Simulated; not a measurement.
{"formula": "SrCa2GaN", "space_group": "P4/mmm", "property": "electric field gradients and quadrupole couplings", "method": {"name": "r²SCAN+rVV10", "program": "dft", "known_error": "In our tests on 74 crystals, none a known magnet or with a U, 83 quadrupole couplings lay typically 10% from the measured ones, but small ones can be far off, and in four salts with nearly degenerate d orbitals Fe's Mössbauer splittings were mostly 1.6 to 3 times too large."}, "notes": ["The gradients are for atoms at rest. Vzz is the tensor's principal value of largest size. A coupling is the size of eQVzz/h, for the isotope's tabulated quadrupole moment Q (Stone, IAEA, INDC(NDS)-0833, 2021).", "The gradients are those of the magnetic state, whose order, uneven filling of the orbitals or slight distortion can give a site a gradient or an asymmetry that the structure's symmetry forbids. Where it makes a site's atoms differ, the largest is given. An NQR line leaves out the hyperfine field of that order, which would split it.", "The remaining notes are on the crystal's structure and ground state.", "r²SCAN+rVV10 can give a metal moments that are too large, or that the real one lacks, and can choose the wrong order."], "caution": "Some of these results are doubtful; see the notes after them.", "values": {"sites": {"Sr": {"Vzz_1e21_V_per_m2": -15.8, "asymmetry": 0.25, "isotope": "87Sr", "quadrupole_coupling_size_MHz": 117, "highest_NQR_line_MHz": 19.4}, "Ca": {"Vzz_1e21_V_per_m2": -10.4, "asymmetry": 0.09, "isotope": "43Ca", "quadrupole_coupling_size_MHz": 10.2, "highest_NQR_line_MHz": 2.19}, "Ga": {"Vzz_1e21_V_per_m2": -6.48, "asymmetry": 0.89, "Vzz_axis": "along c", "isotope": "69Ga", "quadrupole_coupling_size_MHz": 26.8, "highest_NQR_line_MHz": 15.0}, "N": {"Vzz_1e21_V_per_m2": 0.6, "asymmetry": 0.68, "isotope": "14N", "quadrupole_coupling_size_MHz": 0.296, "highest_NQR_line_MHz": 0.272}}}, "structure": {"cell": {"a": 4.818, "c": 5.26}, "sites": [["Sr", "1a", 0, 0, 0], ["Ca", "2e", 0, 0.5, 0.5], ["Ga", "1c", 0.5, 0.5, 0], ["N", "1b", 0, 0, 0.5]], "relaxed_in": "r²SCAN+rVV10", "starting_structure": "a calculated one from the Alexandria database"}, "ground_state": {"method": "r²SCAN+rVV10", "program": "dft", "energy_above_hull_meV_per_atom": 92, "magnetic_order": "antiferromagnetic"}, "notes_on_the_results": {"notes": ["By Löwdin's projections, Ga's p orbital along the axis of Vzz holds 0.98 electrons, and the two across it 0.75 each on average. These counts move charge from anions to cations, so they compare only between sites with like neighbours, and to about 0.03 electron. In our tests such counts followed large changes of a gradient, but not always those of about 10%.", "At Sr, Ca and N, a coarser mesh of k-points may change the gradient by up to a quarter, or by 0.04 × 10²¹ V/m² where it is small.", "Where the asymmetry is near 1, Vzz's sign and axis say little."]}, "run_times": {"this_property": ["r²SCAN+rVV10 single point with electric field gradients, 2 runs (10 atoms, spin-polarised): 45 s (800 k-points) and 72 s (1,584 k-points) on 16 vCPUs (AMD EPYC).", "r²SCAN+rVV10 single point (10 atoms, 360 k-points, spin-polarised): 38 s on 16 vCPUs (AMD EPYC).", "Together these used 41 vCPU-minutes."]}}